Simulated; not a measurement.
{"material": "amorphous Zn₇₅Sn₁₆In₉ oxide", "family": "amorphous oxide semiconductors", "design": {"base": "Zn", "second": "In", "second_percent": 9, "third": "Sn", "third_percent": 16, "fourth": null, "fourth_percent": 0}, "nominal_atomic_percent": {"In": 4.08, "O": 54.65, "Sn": 7.26, "Zn": 34.01}, "method": "One cell of this glass, which learned potentials quenched from the melt and DFT then relaxed. One cell's values scatter about the glass's. Springs kept the hot anions from pairing. So fast a quench leaves more disorder than a real glass has, and the composition may really crystallise or unmix. VASP then calculated the cells in r²SCAN+rVV10 at one k-point, without spin. A cell counts as relaxed if no force is over 0.15 eV/Å. A learned potential proposes how the ions follow a strain or a field, and directions in which it slides are pinned. That can leave one cell's modulus a fifth too high. The moduli are Voigt's averages, an upper bound. Neighbours are counted within 1.32 times the cation's usual distance to its three nearest anions, and their means are over the cations. The mean bond length averages each kind of bond's median. The formation energy is from the elements' crystals and molecules, whose runs had their own cutoff and k-meshes, with no correction. The electrons' responses are plain r²SCAN's. The spectrum is of independent electrons on a finer mesh, with the empty bands raised by HSE06's shift. Tauc's line is fitted where α is 30,000 to 200,000 per cm, and no gap is given where it ends well below the cells' lowest transitions. The index is at 633 nm, from ε∞ in a finite field, with that spectrum's dispersion.", "check_against_measurements": {"summary": "Against measurements on dense films and bulk glasses of oxides and oxynitrides, this method's mean error, and its root-mean-square error in a change, were: density 1% low and 5% (45 cases); Young's modulus 18% low and 21% (29 cases); index 1% high and 3% (34 cases); dielectric constant κ 3% low and 37% (76 cases); Tauc gap 13% low and 23% (31 cases, and 1 with no value). Over amorphous materials of all sorts, they were 1% high and 2% for 50 bond lengths, and 1% high and 13% for 53 coordination numbers. No formation energy or thermal conductivity was compared.", "properties": {"density": {"bar": "met", "least_change_taken_as_resolved": "12%"}, "Young's modulus": {"bar": "missed, with an error in a change of 21% (23% among films), against a bar of 11% and 64% for predicting no change", "least_change_taken_as_resolved": "26%"}, "refractive index": {"bar": "missed, with an error in a change of 4.1% among films, against a bar of 3.5% and 19% for predicting no change", "least_change_taken_as_resolved": "7%"}, "dielectric constant κ": {"bar": "missed, with an error in a change of 37% (45% among films), against a bar of 15% and 90% for predicting no change", "least_change_taken_as_resolved": "57%"}, "mean bond length": {"bar": "missed, with an error in a change of 2.7% among films, against a bar of 2% and 22% for predicting no change", "least_change_taken_as_resolved": "4%"}, "mean coordination number": {"bar": "missed, with an error in a change of 13% (15% among films), against a bar of 10% and 69% for predicting no change", "least_change_taken_as_resolved": "17%"}}}, "atoms_in_the_cell": {"In": 4, "O": 53, "Sn": 7, "Zn": 33}, "density_g_per_cm3": 5.855, "youngs_modulus_gpa": 89.883, "mean_coordination": 4.545, "mean_bond_length_angstrom": 2.018, "formation_energy_ev_per_atom": -1.612, "bulk_modulus_gpa": 98.2, "shear_modulus_gpa": 33.353, "failures": [], "structure_from_the_learned_potential": {"cubic_cell_side_angstrom": 10.714, "positions_angstrom": {"In": [[6.01, 3.932, 8.332], [6.415, 5.69, 5.618], [9.244, 10.635, 6.882], [4.251, 2.401, 0.643]], "O": [[6.352, 5.94, 9.206], [4.809, 3.564, 4.536], [2.517, 2.899, 6.707], [8.074, 10.065, 0.84], [2.257, 2.002, 0.92], [2.262, 0.161, 3.353], [5.541, 7.761, 6.746], [9.52, 0.306, 8.909], [2.725, 6.173, 8.187], [0.521, 2.685, 8.738], [8.566, 10.034, 4.891], [2.041, 3.874, 3.321], [4.049, 3.575, 9.604], [9.441, 7.727, 0.484], [8.176, 6.976, 6.087], [4.206, 6.597, 10.488], [0.271, 10.617, 0.529], [2.55, 0.453, 9.031], [7.497, 4.345, 6.832], [0.538, 8.58, 9.251], [9.664, 3.149, 0.08], [4.065, 8.88, 8.685], [2.645, 5.732, 5.152], [0.536, 0.709, 5.876], [5.878, 9.667, 3.528], [7.665, 2.382, 1.834], [5.084, 4.081, 1.817], [1.392, 7.851, 1.476], [10.535, 1.958, 3.313], [5.411, 0.75, 10.33], [3.05, 6.063, 2.173], [5.188, 2.101, 7.561], [7.564, 4.361, 4.035], [2.445, 8.966, 6.381], [10.22, 4.847, 2.607], [7.273, 2.632, 9.395], [4.898, 5.19, 7.057], [5.188, 1.4, 2.295], [5.375, 6.262, 3.916], [7.551, 5.469, 0.895], [9.193, 2.056, 6.883], [9.659, 5.795, 8.739], [4.186, 0.188, 5.481], [10.228, 8.787, 6.574], [3.424, 9.599, 1.276], [8.37, 8.32, 8.89], [10.57, 4.275, 6.017], [6.759, 1.784, 4.79], [8.128, 7.474, 3.33], [10.391, 9.358, 3.178], [1.204, 5.363, 10.676], [0.229, 6.845, 4.72], [7.014, 10.401, 7.138]], "Sn": [[0.519, 2.535, 6.718], [3.749, 4.993, 3.618], [6.276, 2.975, 3.186], [1.338, 9.733, 1.954], [9.432, 8.099, 4.833], [4.636, 6.891, 8.418], [9.504, 9.536, 10.185]], "Zn": [[1.28, 5.273, 1.898], [0.537, 7.168, 10.622], [3.37, 2.065, 8.304], [9.693, 2.984, 2.009], [2.892, 5.111, 9.864], [8.436, 5.583, 2.681], [6.139, 7.885, 3.538], [1.671, 2.082, 2.759], [9.941, 0.387, 4.007], [6.757, 0.668, 1.135], [6.347, 0.884, 8.58], [10.643, 4.367, 9.661], [8.153, 6.594, 9.985], [2.982, 4.788, 6.797], [3.315, 7.633, 1.135], [8.774, 8.756, 2.046], [2.034, 9.341, 8.287], [10.1, 7.559, 8.014], [4.753, 2.021, 5.7], [7.761, 3.629, 0.288], [9.173, 5.314, 6.905], [2.222, 10.651, 5.357], [8.076, 2.974, 5.587], [9.157, 2.191, 9.044], [5.632, 5.561, 0.561], [4.242, 10.532, 2.995], [3.948, 10.185, 10.171], [6.627, 10.588, 5.072], [0.572, 4.916, 4.349], [1.834, 7.395, 5.598], [7.246, 8.407, 7.368], [4.428, 9.387, 6.676], [1.156, 1.342, 10.16]]}}, "structure_relaxed_by_dft": {"cubic_cell_side_angstrom": 10.68, "positions_angstrom": {"In": [[5.973, 3.915, 8.304], [6.392, 5.677, 5.595], [9.21, 10.588, 6.871], [4.233, 2.395, 0.643]], "O": [[6.337, 5.931, 9.153], [4.806, 3.565, 4.52], [2.519, 2.867, 6.644], [8.038, 10.024, 0.846], [2.236, 2.023, 0.923], [2.229, 0.162, 3.359], [5.529, 7.731, 6.672], [9.493, 0.313, 8.883], [2.687, 6.183, 8.133], [0.547, 2.678, 8.697], [8.542, 9.987, 4.896], [2.028, 3.874, 3.346], [4.038, 3.57, 9.566], [9.41, 7.7, 0.491], [8.161, 6.939, 6.08], [4.194, 6.612, 10.418], [0.256, 10.59, 0.555], [2.527, 0.446, 9.01], [7.453, 4.316, 6.813], [0.545, 8.57, 9.245], [9.63, 3.123, 0.071], [4.102, 8.879, 8.631], [2.693, 5.766, 5.133], [0.528, 0.68, 5.873], [5.902, 9.649, 3.432], [7.652, 2.361, 1.833], [5.093, 4.055, 1.789], [1.385, 7.786, 1.507], [10.489, 2.0, 3.378], [5.384, 0.754, 10.316], [3.1, 5.994, 2.088], [5.156, 2.076, 7.538], [7.558, 4.347, 4.03], [2.468, 8.945, 6.367], [10.185, 4.841, 2.576], [7.236, 2.623, 9.364], [4.863, 5.171, 7.029], [5.152, 1.406, 2.308], [5.378, 6.226, 3.871], [7.51, 5.46, 0.888], [9.166, 2.045, 6.86], [9.634, 5.78, 8.725], [4.201, 0.179, 5.386], [10.237, 8.749, 6.556], [3.4, 9.576, 1.286], [8.352, 8.308, 8.858], [10.565, 4.282, 6.035], [6.746, 1.771, 4.768], [8.092, 7.443, 3.338], [10.366, 9.319, 3.193], [1.205, 5.338, 10.639], [0.234, 6.798, 4.701], [6.974, 10.356, 7.118]], "Sn": [[0.519, 2.518, 6.681], [3.738, 4.984, 3.604], [6.266, 2.969, 3.172], [1.332, 9.683, 1.959], [9.412, 8.058, 4.824], [4.616, 6.879, 8.357], [9.468, 9.513, 10.164]], "Zn": [[1.273, 5.304, 1.897], [0.533, 7.134, 10.588], [3.338, 2.058, 8.279], [9.653, 2.965, 2.009], [2.888, 5.112, 9.826], [8.403, 5.578, 2.667], [6.098, 7.861, 3.492], [1.661, 2.084, 2.773], [9.934, 0.384, 4.019], [6.713, 0.635, 1.176], [6.316, 0.867, 8.562], [10.621, 4.343, 9.629], [8.112, 6.58, 9.956], [2.945, 4.767, 6.76], [3.326, 7.622, 1.14], [8.734, 8.723, 2.057], [2.026, 9.319, 8.255], [10.093, 7.529, 7.998], [4.741, 2.023, 5.679], [7.722, 3.617, 0.29], [9.126, 5.279, 6.907], [2.212, 10.608, 5.348], [8.061, 2.962, 5.558], [9.12, 2.195, 9.008], [5.585, 5.56, 0.564], [4.218, 10.526, 3.056], [3.934, 10.146, 10.145], [6.612, 10.545, 5.024], [0.53, 4.87, 4.325], [1.809, 7.374, 5.615], [7.22, 8.361, 7.345], [4.448, 9.388, 6.646], [1.127, 1.348, 10.143]]}}, "run_times": ["melt and quench on the learned potential PET-MAD-S 1.6 (with VASP's single points, to correct its pressure), 6 runs (97 to 99 atoms): 3,834 to 16,835 s each on 16 vCPUs (AMD EPYC).", "r²SCAN+rVV10 relaxation in VASP, 6 runs (97 to 99 atoms): 891 to 2,934 s each on 16 vCPUs (AMD EPYC).", "r²SCAN response to a field in VASP, 4 runs (97 to 99 atoms): 1,453 to 3,659 s each on 16 vCPUs (AMD EPYC, Intel Xeon).", "r²SCAN+rVV10 force constants in VASP, 4 runs (97 to 99 atoms): 1,601 to 2,633 s each on 16 vCPUs (AMD EPYC, Intel Xeon).", "r²SCAN+rVV10 elastic constants in VASP, 6 runs (97 to 99 atoms): 2,779 to 5,379 s each on 16 vCPUs (AMD EPYC).", "HSE06 levels in VASP, 4 runs (97 to 99 atoms): 184 to 497 s each on 16 vCPUs (Intel Xeon).", "r²SCAN optical spectrum in VASP, 4 runs (97 to 99 atoms): 1,256 to 2,677 s each on 16 vCPUs (AMD EPYC, Intel Xeon)."]}